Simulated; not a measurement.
{"formula": "Hf2CAs", "space_group": "R3m", "property": "optical response and colour of a metal", "method": {"name": "r²SCAN", "program": "dft", "known_error": "In our tests on 21 metals, its reflectance near 633 nm missed the measured one by 4 percentage points in the median, but by 19 to 28 in copper, TiN and AuAl₂, and in an earlier test by 38 in VN."}, "notes": ["The spectrum is that of independent particles, without local fields or spin–orbit coupling. The free electrons' damping isn't calculated, but taken as 0.1 eV. The transitions between bands are smeared by 0.1 eV, and their lifetimes, which would smooth peaks and dips, are left out.", "A reflectance is a flat surface's at normal incidence, and the colour is that of its mirror reflection in daylight. They and ε are means over polarisations. The film is free-standing and has that mean ε, and the sunlight is AM1.5G. The sphere is far smaller than the wavelength, and a value for a range is a mean over photon energy.", "The lowest plasmon is taken as the first energy at which ε₁ rises through zero with an ε₂ under 2, or under 5 if that zero is sharp. The strongest peak of energy loss can lie far higher. Over 8 eV ε₁ often grazes zero, so the plasmon can be many eV wide, and another zero could have counted. Its energy hasn't been tested against measurement."], "structure": {"cell": {"a": 3.428, "c": 18.698}, "sites": [["Hf", "3a", 0, 0, 0], ["Hf", "3a", 0, 0, 0.2007], ["C", "3a", 0, 0, 0.5963], ["As", "3a", 0, 0, 0.7665]], "relaxed_in": "r²SCAN", "starting_structure": "a calculated one from the Alexandria database"}, "values": {"unscreened_plasma_energy_of_free_electrons_eV": 4.11, "least_unscreened_plasma_energy_over_polarisations_eV": 3.1, "polarisation_of_plasmon_and_onset": "across c", "lowest_plasmon_eV": 20.15, "interband_onset_eV": null, "reflectance_percent": {"450 nm": 42, "550 nm": 40, "633 nm": 38, "650 nm": 39}, "permittivity_at_633_nm": {"ε1": 11, "ε2": 11}, "interband_ε2": {"0.5 eV": 13, "0.75 eV": 11, "1 eV": 6.1, "1.25 eV": 5.5, "1.5 eV": 8.0, "2 eV": 11, "3 eV": 14, "5 eV": 11}, "colour_CIELAB": {"L*": 69, "a*": -1, "b*": -2, "C*": 3}, "sunlight_absorbed_by_an_opaque_piece_percent": 56, "daylight_through_a_10_nm_film_percent": 32, "width_of_hyperbolic_range_eV": 0.47, "absorption_of_a_small_sphere_in_water_um2_per_um3": {"400 to 700 nm": 9.1, "700 to 1350 nm": 8.5}, "mean_interband_ε2_from_800_to_2500_nm": 8.2}, "ground_state": {"method": "r²SCAN", "program": "dft", "energy_above_hull_meV_per_atom": 82, "magnetic_order": "none"}, "notes_on_the_results": {"notes": ["The free electrons' plasma energy is 4.11 eV (4.5 across c and 3.1 along c). The plasmon is given for light polarised across c, where the crystal conducts best. That polarisation's ε₁ first rises through zero at 1.31 eV, but with an ε₂ of 4.1 that is too damped to count as a plasmon. With such a loss a zero counts only if its width is under a fifth of its energy, and this one's width is 0.27 eV, which depends on the assumed damping. The lowest zero that is sharp, or has little loss, is the plasmon at 20.15 eV.", "Up to 8 eV, the mean ε₂ of the transitions between bands has a local peak of 17 at 3.4 eV. For light polarised across c, the ε₂ of the transitions between bands is already over 1 at 0.3 eV, the lowest energy that is looked at, so no onset is given. A clear window, in which it stays under 1 just above the plasmon, is looked for only where the plasmon lies under 5 eV.", "At 633 nm, by axis, ε is 8.4 + 8.5i across c and 16 + 17i along c. Depending on the polarisation, it reflects 34% across c and 47% along c, a contrast of 12 points by the unrounded values.", "Between 0.5 and 5 eV, a small sphere of it in water absorbs with its most prominent peak at 1.23 eV, where its cross-section for each volume is 20 μm² per μm³ and ε is −2.7 + 4.5i for the polarisation that absorbs most. By 5 eV that cross-section has risen further, to 40. The sphere's plasmon needs ε₁ near −3.5 and a small ε₂.", "From 0.70 eV to 1.17 eV the crystal is hyperbolic: ε₁ is negative for one polarisation and positive for another, and in both larger in size than ε₂. The loss matters least at 1.04 eV, where ε is −11 + 7.3i across c and 18 + 6.1i along c. Its lower end is set by the positive ε₁, and just beyond it ε is 5.3 + 5.6i along c. Its upper end is set by the negative ε₁, and just beyond it ε is −4.6 + 4.8i across c.", "The remaining notes are on the crystal's structure and ground state.", "Another structure of this formula, one from Alexandria in space group P6_3/mmc, lies 62 meV per atom below the crystal."]}, "run_times": {"this_property": ["r²SCAN single point with independent-particle optics (4 atoms, 1,323 k-points, 66 bands, k·p interpolation between the k-points): 76 s on 4 vCPUs (Intel Xeon)."]}}